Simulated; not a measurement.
{"formula": "MnScGaS4", "space_group": "Pnma", "property": "refractive index and optical absorption", "method": {"name": "r²SCAN by independent particles, moved to HSE06's gap, without excitons, local fields, phonons or spin–orbit coupling", "program": "dft", "known_error": "We have no test on magnets, and in our tests on 54 other crystals with direct gaps over 1.2 eV, it missed the refractive index measured below the gap by 3% on average."}, "notes": ["In a magnet one shift for all transitions is crude, and those within an ion's own shell, which colour many such crystals, are missing.", "The onsets share the error of HSE06's gap. In our tests on eight chalcogenides of divalent manganese, HSE06 missed the measured gap by 0.3 eV on average, and was about 1 eV too narrow in the one oxide.", "The remaining notes are on the crystal's structure and ground state.", "r²SCAN can choose the wrong magnetic order, or give one to a crystal that really has none."], "caution": "The crystal's structure or ground state is in some doubt; see the notes after the results.", "structure": {"cell": {"a": 12.832, "b": 7.389, "c": 6.089}, "sites": [["Mn", "4a", 0, 0, 0], ["Sc", "4c", 0.2336, 0.25, 0.5034], ["Ga", "4c", 0.4115, 0.25, 0.9247], ["S", "4c", 0.0706, 0.25, 0.7434], ["S", "4c", 0.4098, 0.25, 0.2905], ["S", "8d", 0.1687, 0.5113, 0.2519]], "relaxed_in": "r²SCAN", "starting_structure": "a calculated one from the Materials Project"}, "values": {"refractive_index_at_long_wavelengths": 2.49, "electronic_permittivity": 6.22, "refractive_index_at_589_nm": 2.69, "refractive_index_at_589_nm_by_polarisation": {"along a": 2.7, "along b": 2.62, "along c": 2.75}, "birefringence_at_long_wavelengths": 0.083, "birefringence_at_589_nm": 0.124, "abbe_number": null, "onset_of_direct_absorption_at_1_per_μm_eV": 2.56, "onset_above_band_gap_eV": 0.3, "onset_of_direct_absorption_at_10_per_μm_eV": 2.98, "direct_absorption_at_589_nm_per_μm": 0, "efficiency_of_an_ideal_solar_cell_0.5_μm_thick_by_direct_absorption_percent": 10.9}, "ground_state": {"method": "r²SCAN", "program": "dft", "energy_above_hull_meV_per_atom": 21, "magnetic_order": "antiferromagnetic"}, "notes_on_the_results": {"notes": ["Every transition is moved up by 0.99 eV, which makes the least direct gap 2.26 eV, as in HSE06. That is also its band gap.", "The transition across r²SCAN's least direct gap, at Γ, is forbidden or nearly so: its Kane energy 2|p|²/m is under 0.01 eV. The first transition at that point whose mean Kane energy is 1 eV or more lies 1.60 eV higher.", "Direct absorption that is under 1 per μm, but can still matter in a thick piece, begins at the least direct gap of 2.26 eV.", "Some polarisation reaches 1 per μm at 2.52 eV, and at 2.64 eV all of them do, a spread of 0.12 eV. By axis, it is first reached at 2.56 eV along a, 2.64 eV along b and 2.52 eV along c.", "Up to 9 eV, the mean ε₂, smoothed by 0.1 eV, has peaks of 4.0 at 3.4 eV, 7.7 at 4.9 eV and 7.5 at 6.3 eV.", "The mean index rises by 0.2358 from 656 to 486 nm, for an Abbe number of 7.2, which doesn't count, since the crystal absorbs at or near those wavelengths.", "Sunlight (AM1.5G) offers 9.7 mA/cm² above the band gap of 2.26 eV, of which a film 500 nm thick on a mirror, with no reflection at its front, absorbs 6.1. With only the radiative loss of a perfect absorber with that gap, a film's efficiency would be 10.9%.", "The remaining notes are on the crystal's structure and ground state.", "Without a U, the gap in r²SCAN of a compound with moments on an open d shell can be several times too narrow."]}, "run_times": {"this_property": ["HSE06 single point with band energies (28 atoms, 18 k-points, bands at 6 k-points, spin-polarised): 46 s on 32 vCPUs (AMD EPYC).", "r²SCAN single point with independent-particle optics (28 atoms, 90 k-points, 276 bands, k·p interpolation between the k-points, spin-polarised): 2.8 min on 16 vCPUs (AMD EPYC).", "r²SCAN single point with independent-particle optics (28 atoms, 90 k-points, 1 k-point for the optics, 80 empty bands, spin-polarised): 83 s on 16 vCPUs (AMD EPYC).", "Together these used 92 vCPU-minutes."]}}